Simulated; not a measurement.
{"formula": "TlRhO2", "space_group": "P2_1/m", "property": "one free layer's structure and bands, and the energy to peel it off the crystal", "method": {"name": "r²SCAN+rVV10, with HSE06 for the gap that is marked so", "program": "dft", "known_error": "In our tests its exfoliation energies lay within the wide scatter of measurements for three crystals and 35% under the one measurement for a fourth, the gaps of 11 monolayers were on average a fifth narrower than tunnelling spectra give on a substrate (which itself narrows them), and the ionisation energies of three dichalcogenides were within 0.15 eV of the usual values on a substrate, so that with the narrow gaps their affinities came out 0.4 to 0.6 eV too large, while wide-gap BN's ionisation energy was 1.5 eV too small. Those tests were all without HSE06."}, "notes": ["X lies along the layer's a, and Y along its b.", "Here k is in the reciprocal vectors of the layer's cell.", "The layer's other figures leave out spin–orbit coupling.", "The layer was relaxed with about 14 Å of vacuum between its images, keeping its symmetry, and wasn't tested for distortions or unstable vibrations. Its cell is converged to about 0.3% by its stress, with any steps made between relaxations in fixed cells.", "The space group and the ground state are the bulk crystal's, as are the sizes of the errors in the later notes, though their warnings about the method hold for the layer too."], "caution": "Some of these results are doubtful; see the notes after them.", "structure": {"free_layer": {"layer_group_in_its_standard_setting": "p2_1/m11", "cell": {"a": 3.157, "b": 5.224, "gamma": 90.0}, "columns": ["element", "x", "y", "height_Å"], "atoms": [["Tl", 0.75, 0.7722, -2.845], ["Tl", 0.25, 0.2278, 2.845], ["Rh", 0.25, 0.2476, -0.064], ["Rh", 0.75, 0.7524, 0.064], ["O", 0.75, 0.0836, -1.036], ["O", 0.25, 0.5954, -1.01], ["O", 0.75, 0.4046, 1.01], ["O", 0.25, 0.9164, 1.036]], "relaxed_in": "r²SCAN+rVV10"}, "bulk_crystal": {"cell": {"a": 5.319, "b": 3.158, "c": 7.104, "beta": 90.9}, "sites": [["Tl", "2e", 0.2467, 0.25, 0.3989], ["Rh", "2e", 0.2469, 0.25, 0.9901], ["O", "2e", 0.5903, 0.25, 0.8614], ["O", "2e", 0.9227, 0.25, 0.1435]], "relaxed_in": "r²SCAN+rVV10", "starting_structure": "a calculated one from the Alexandria database"}}, "values": {"exfoliation_energy_meV_per_Å2": 28.9, "exfoliation_energy_meV_per_atom": 61, "layer_band_gap_eV": 0.85, "layer_gap_is_direct": false, "layer_least_direct_gap_eV": 0.96, "layer_valence_top_at": "a point near k = (0.12, 0.17)", "layer_conduction_bottom_at": "a point near X", "layer_band_gap_hse06_eV": 1.69, "layer_band_gap_with_spin_orbit_eV": 0.78, "layer_ionisation_energy_eV": 3.58, "layer_electron_affinity_eV": 2.73, "layer_magnetic_order": "none", "layer_thickness_between_outermost_nuclei_Å": 5.69, "layer_strain_when_freed_percent": {"least": -1.8, "greatest": 0.0}, "layer_spacing_in_the_crystal_Å": 7.1, "shortest_contact_between_layers_Å": 3.4}, "ground_state": {"method": "r²SCAN+rVV10", "program": "dft", "energy_above_hull_meV_per_atom": 15, "magnetic_order": "none"}, "notes_on_the_results": {"notes": ["Where the edges lie is less sure than the gap, since other valleys may come close.", "In HSE06, by the DFT code, at the same positions and without spin–orbit coupling, the layer's gap is 1.69 eV, indirect by 0.25 eV. The crystal's gap in HSE06 is 0.96 eV.", "In the DFT code's r²SCAN+rVV10, the layer's gap is 0.78 eV with spin–orbit coupling and 0.85 eV without.", "The shortest contact between the crystal's layers is Tl–Tl, which may be partly a chemical bond, unlike those in the van der Waals crystals of our tests.", "The longer bonds between the layers would make the crystal count as three-dimensional if all were about 0.1 Å shorter, so calling it layered says little about how firmly the layers hold.", "The remaining notes are on the crystal's structure and ground state.", "The crystal's relaxation began in space group P2_1 with 8 atoms in the primitive cell, and ended within 0.03 Å of the higher symmetry of space group P2_1/m.", "In r²SCAN+rVV10, a gap as narrow as this crystal's is often half the real one, or less."]}, "run_times": {"this_property": ["r²SCAN+rVV10 single point, 5 runs (8 atoms): from 15 s (36 k-points, cell with vacuum) to 29 s (360 k-points) on 4 vCPUs (Intel Xeon), summing to 99 s.", "r²SCAN+rVV10 single point (8 atoms, 360 k-points): 18 s on 16 vCPUs (Intel Xeon).", "r²SCAN+rVV10 relaxation in a fixed cell, 4 runs (8 atoms, 60 k-points, cell with vacuum): from 9 s (4 steps) to 17 s (6 steps) on 16 vCPUs (Intel Xeon), summing to 51 s.", "r²SCAN+rVV10 single point with band energies, 4 runs (8 atoms, 60 k-points, cell with vacuum): from 6 s (bands at 115 k-points) to 13 s (bands at 82 k-points) on 16 vCPUs (Intel Xeon), summing to 40 s.", "r²SCAN+rVV10 single point with band energies, 6 runs (8 atoms, 60 k-points, cell with vacuum): from 16 s (bands at 7 k-points) to 27 s (bands at 15 k-points) on 4 vCPUs (Intel Xeon), summing to 1.9 min.", "HSE06 single point with band energies (8 atoms, 70 k-points, bands at 6 k-points): 39 s on 32 vCPUs (Intel Xeon).", "HSE06 single point with band energies (8 atoms, 120 k-points, bands at 5 k-points): 69 s on 16 vCPUs (Intel Xeon).", "HSE06 single point (8 atoms, 120 k-points): 16 s on 16 vCPUs (Intel Xeon).", "r²SCAN+rVV10+SOC single point with band energies (8 atoms, 36 k-points, bands at 15 k-points, cell with vacuum): 7 s on 16 vCPUs (AMD EPYC).", "Together these used 89 vCPU-minutes."]}}